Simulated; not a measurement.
{"formula": "MnSb2O6", "space_group": "P4_2/mnm", "property": "Bader charges", "method": {"name": "r²SCAN+U (U = 1.7 eV on Mn), with Bader's analysis of the density", "program": "our DFT code", "known_error": "In our tests on over 100 crystals, our DFT code's and VASP's mean charges of an element differed by 0.01 e in the median, and by about 0.3 e at most, in perchlorates, where our DFT code's match a calculation with all the electrons."}, "notes": ["A Bader charge is not an oxidation state: in a salt it's usually smaller, and in an alloy it also counts how the atoms share the space.", "Our own script averages the atoms' charges, and gives any maximum of the density on a bond between two like atoms of a non-metal or metalloid to those atoms.", "The values leave out spin–orbit coupling.", "The remaining notes are on the crystal's structure and ground state.", "In our tests on oxides of divalent Mn or Ni, the gap in r²SCAN with a U was mostly too narrow, by up to 1.8 eV.", "r²SCAN+U can choose the wrong magnetic order, or give one to a crystal that really has none."], "caution": "The crystal's structure or ground state is in some doubt; see the notes after the results.", "structure": {"cell": {"a": 4.732, "c": 9.423}, "sites": [["Mn", "2a", 0, 0, 0], ["Sb", "4e", 0, 0, 0.3323], ["O", "4f", 0.3151, 0.3151, 0], ["O", "8j", 0.2979, 0.2979, 0.3228]], "relaxed_in": "r²SCAN+U (U = 1.7 eV on Mn)", "starting_structure": "a calculated one from the Alexandria database"}, "values": {"mean_charges_e": {"Mn": 1.6, "Sb": 3.09, "O": -1.3}, "mean_basin_volumes_Å3": {"Mn": 9.4, "Sb": 9.1, "O": 13.0}}, "ground_state": {"method": "r²SCAN+U", "program": "our DFT code", "energy_above_hull_meV_per_atom": 9, "magnetic_order": "antiferromagnetic"}, "notes_on_the_results": {"notes": ["The remaining notes are on the crystal's structure and ground state.", "The crystal lies 9 meV per atom above another structure of this formula, a measured one (COD 1530956) in space group P321.", "The ground state's band edges weren't searched for again with spin–orbit coupling, so its gap with that may be too wide."]}, "run_times": {"this_property": ["Our DFT code, r²SCAN+U single point with Bader charges (36 atoms, 216 k-points, spin-polarised): 2.7 min on 16 vCPUs (Intel Xeon)."]}}